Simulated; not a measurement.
{"formula": "NiSnTeO6", "space_group": "P-31c", "property": "refractive index and optical absorption", "method": {"name": "r²SCAN+U by independent particles, moved to HSE06's gap, without excitons, local fields, phonons or spin–orbit coupling", "program": "dft", "known_error": "We have no test on magnets, and in our tests on 54 other crystals with direct gaps over 1.2 eV, it missed the refractive index measured below the gap by 3% on average."}, "notes": ["In a magnet one shift for all transitions is crude, and those within an ion's own shell, which colour many such crystals, are missing. If p, d or f levels of Te form a band edge, spin–orbit coupling mixes them, which can brighten a weak or forbidden transition, though not one that parity forbids.", "The onsets share the error of HSE06's gap. In our tests on 44 magnetic insulators of 3d metals, HSE06 missed the measured gap, mostly an edge of absorption, by 0.7 eV on average, and was usually too wide.", "The remaining notes are on the crystal's structure and ground state.", "In our tests on oxides of divalent Mn or Ni, the gap in r²SCAN with a U was mostly too narrow, by up to 1.8 eV.", "r²SCAN+U can choose the wrong magnetic order, or give one to a crystal that really has none."], "structure": {"cell": {"a": 5.073, "c": 8.894}, "sites": [["Ni", "2c", "1/3", "2/3", 0.25], ["Sn", "2b", 0, 0, 0], ["Te", "2d", "2/3", "1/3", 0.25], ["O", "12i", 0.0173, 0.3512, 0.6296]], "relaxed_in": "r²SCAN+U (U = 2.4 eV on Ni)", "starting_structure": "a calculated one from the Alexandria database"}, "values": {"refractive_index_at_long_wavelengths": 2.03, "electronic_permittivity": 4.14, "refractive_index_at_589_nm": 2.1, "refractive_index_at_589_nm_by_polarisation": {"across c": 2.12, "along c": 2.06}, "birefringence_at_long_wavelengths": 0.063, "birefringence_at_589_nm": 0.059, "abbe_number": null, "onset_of_direct_absorption_at_1_per_μm_eV": 2.97, "onset_above_band_gap_eV": 0.65, "onset_of_direct_absorption_at_10_per_μm_eV": 4.38, "direct_absorption_at_589_nm_per_μm": 0, "efficiency_of_an_ideal_solar_cell_0.5_μm_thick_by_direct_absorption_percent": 5.5}, "ground_state": {"method": "r²SCAN+U", "program": "dft", "energy_above_hull_meV_per_atom": 40, "magnetic_order": "antiferromagnetic"}, "notes_on_the_results": {"notes": ["Every transition is moved up by 0.93 eV, which makes the least direct gap 2.32 eV, as in HSE06. That is also its band gap.", "The transition across r²SCAN+U's least direct gap, at Γ, is weak: its Kane energy 2|p|²/m is 0.02 eV, as a mean over polarisations (0.03 across c and 0.00 along c). That is summed over the 2 transitions within about 0.03 eV of the lowest. The first transition at that point whose mean Kane energy is 1 eV or more lies 0.64 eV higher.", "Direct absorption that is under 1 per μm, but can still matter in a thick piece, begins at the least direct gap of 2.32 eV.", "The polarisations' onsets lie close together: their spread, from where one reaches 1 per μm to where all do, is 0.06 eV.", "Up to 9 eV, the mean ε₂, smoothed, has peaks of 1.9 at 5.0 eV and 3.2 at 8.2 eV.", "The mean index rises by 0.0576 from 656 to 486 nm, for an Abbe number of 19.0, which doesn't count, since the crystal absorbs at or near those wavelengths.", "Sunlight (AM1.5G) offers 8.7 mA/cm² above the band gap of 2.32 eV, of which a film 500 nm thick on a mirror, with no reflection at its front, absorbs 3.0. With only the radiative loss of a perfect absorber with that gap, a film's efficiency would be 5.5%.", "The remaining notes are on the crystal's structure and ground state.", "The crystal lies 40 meV per atom above another structure of this formula, one built by analogy with a form of NiPtTeO₆, in space group P4_2nm."]}, "run_times": {"this_property": ["HSE06 single point with band energies (18 atoms, 48 k-points, bands at 2 k-points, spin-polarised): 93 s on 16 vCPUs (AMD EPYC).", "r²SCAN+U single point with independent-particle optics, 2 runs (18 atoms, 320 k-points, spin-polarised): 43 s (1 k-point for the optics, 33 empty bands) and 8.9 min (57 empty bands) on 16 vCPUs (AMD EPYC).", "Together these used 3.0 vCPU-hours."]}}